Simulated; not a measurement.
{"formula": "TaS3", "space_group": "C2/m", "property": "surface energy and work function", "of": {"face": "(1 0 0)", "termination": "2 S, with 2 S at 0.98 Å and 2 S at 1.29 Å beneath it as cut"}, "method": {"name": "r²SCAN+rVV10 on a slab", "program": "dft", "known_error": "In our r²SCAN tests, work functions were 0.2 eV too low on average and up to 0.7 (37 faces of 16 crystals), and five elements' mean surface energies within 21% of measurement; compounds' are untested."}, "notes": ["The surface stress is rough: in our test on one face of a metal, it went from 0.8 to 1.9 N/m with the mesh and the thickness.", "Layers, chains or molecules can stay where the learned potential left them, with forces under the limit, so the outer atoms' moves are unsure.", "The cut breaks no bond between nearest neighbours.", "The slab is bare and stoichiometric. A learned potential (PET-OMat) chose its cut and starting positions, from which r²SCAN+rVV10 relaxed it. A reconstruction may have been missed, and no other thickness was tried.", "The values leave out spin–orbit coupling."], "values": {"surface_energy_J_per_m2": 0.17, "cleavage_energy_meV_per_A2": 21.0, "work_function_eV": 4.69, "tensile_surface_stress_averaged_over_directions_N_per_m": 0.0, "outer_atoms_move_out_from_slab_middle_A": {"S": 0.01}}, "structure": {"cell": {"a": 20.056, "b": 3.348, "c": 15.172, "beta": 112.26}, "sites": [["Ta", "4i", 0.151, 0, 0.4506], ["Ta", "4i", 0.1512, 0, 0.951], ["Ta", "4i", 0.3276, 0, 0.7883], ["S", "4i", 0.1033, 0, 0.269], ["S", "4i", 0.1029, 0, 0.0849], ["S", "4i", 0.2741, 0, 0.592], ["S", "4i", 0.2689, 0, 0.2599], ["S", "4i", 0.2738, 0, 0.9316], ["S", "4i", 0.3804, 0, 0.1832], ["S", "4i", 0.3795, 0, 0.446], ["S", "4i", 0.4493, 0, 0.1091], ["S", "4i", 0.45, 0, 0.5889]], "relaxed_in": "r²SCAN+rVV10", "starting_structure": "a measured one from the Crystallography Open Database", "slab": {"atoms": 48, "thickness_A": 18.6, "surface_cell": {"a": 3.35, "b": 15.17, "gamma": 90.0}}}, "ground_state": {"method": "r²SCAN+rVV10", "program": "dft", "energy_above_hull_meV_per_atom": 0, "magnetic_order": "none"}, "run_times": {"this_property": ["The learned potential PET-OMat, first guess at the structure, which DFT may not use (24 atoms): 12 s on 4 vCPUs (AMD EPYC).", "The learned potential PET-OMat, screening and relaxations of candidate slabs, 4 runs: from 2.7 min (at most 112 atoms, 1 face) to 5.7 min (at most 112 atoms, 12 faces) on 16 vCPUs, summing to 18 min.", "r²SCAN+rVV10 relaxation in a fixed cell, 4 runs (cell with vacuum): from 27 s (48 atoms, 33 k-points, 5 steps) to 5.0 min (72 atoms, 22 k-points, 9 steps) on 16 vCPUs, summing to 9.5 min.", "r²SCAN+rVV10 single point, 7 runs: from 46 s (24 atoms, 476 k-points) to 3.4 min (72 atoms, 34 k-points, cell with vacuum) on 16 vCPUs (AMD EPYC), summing to 10 min.", "Together these used 10 vCPU-hours.", "These runs were for 4 cuts of its faces together."]}}